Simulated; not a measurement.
{"formula": "YSBr", "space_group": "Pmmn", "property": "relaxed structure and formation energy", "method": {"name": "r²SCAN+rVV10", "program": "dft", "known_error": "On layered crystals in our tests, it missed measured formation enthalpies by 0.08 eV per atom and volumes by 1.9% on average. Its competing phases and elements may have used any of our builds. Put on one zero, their energies agreed within 0.13 meV per atom in nine of ten, but about one magnetic run in fifty ended in another state."}, "notes": ["The hull is built from a list of measured and predicted phases of these elements, in the same method. Most of those were relaxed by a learned potential and then loosely by DFT, which in a few left the potential's cell as it was.", "In our tests the cohesive energies of 22 transition metals missed by 0.4 eV per atom on average, and a compound carries its elements' errors in proportion.", "The gap in r²SCAN+rVV10 is typically 20 to 30% too narrow, by our tests."], "caution": "Some of these results are doubtful; see the notes after them.", "structure": {"origin_choice": 2, "cell": {"a": 4.062, "b": 5.362, "c": 8.009}, "sites": [["Y", "2a", 0.25, 0.25, 0.1416], ["S", "2b", 0.25, 0.75, 0.0882], ["Br", "2b", 0.25, 0.75, 0.6163]], "relaxed_in": "r²SCAN+rVV10", "before_relaxation": {"source": "a calculated one, made by putting other elements into a structure from the Materials Project or the Crystallography Open Database and relaxing it with the learned potential PET-OMat", "space_group": "Pmmn", "origin_choice": 2, "cell": {"a": 4.069, "b": 5.365, "c": 9.918}, "sites": [["Y", "2a", 0.25, 0.25, 0.1165], ["S", "2b", 0.25, 0.75, 0.0691], ["Br", "2b", 0.25, 0.75, 0.6852]]}}, "values": {"formation_energy_eV_per_atom": -2.304, "energy_above_hull_meV_per_atom": 0, "cohesive_energy_eV_per_atom": 5.27, "band_gap_eV": 3.22, "gap_is_direct": true, "least_direct_gap_eV": 3.22, "density_g_per_cm3": 3.82, "volume_Å3_per_atom": 29.07, "magnetic_order": "none", "dimensions_of_bonding": 2, "is_polar": false, "nearest_neighbours_Å": {"Y–S": 2.71, "Y–Br": 2.81}, "neighbours": {"Y": "4 S (2 at 2.71 and 2 at 2.74 Å) and 2 Br at 2.81 Å [YS₄Br₂ octahedron, angles 84 to 96°]", "S": "4 Y (2 at 2.71 and 2 at 2.74 Å)", "Br": "2 Y at 2.81 Å (93° apart)"}, "lowest_mixture_of_other_formulas": [{"formula": "Y2S3", "space_group": "Pnma", "share_of_atoms": 0.556, "formation_energy_eV_per_atom": -2.427, "structure_is_from": "the Materials Project"}, {"formula": "YBr3", "space_group": "C2/m", "share_of_atoms": 0.444, "formation_energy_eV_per_atom": -2.13, "structure_is_from": "the Materials Project"}], "energy_above_that_mixture_meV_per_atom": -9}, "measured": ["Measured: density 3.79 g/cm³ (FeOCl type, X-ray density)."], "notes_on_the_results": {"notes": ["DFT reaches this structure both by itself and after a learned potential has taken the relaxation's first steps. No distortion of lower symmetry was looked for, except any that an order of spins or orbitals brings, so the crystal may be unstable against one.", "The crystal's relaxation moved far from the starting structure.", "Through its 4 S and 2 Br, Y shares edges with 6 Y, and corners with 2 Y (Y–S–Y 162°).", "The strongest bonds, judged by their lengths, form layers, and the shortest contact between those is Br–Br at 3.84 Å.", "The formation energy is relative to hcp Y (ferromagnetic in r²SCAN+rVV10, unlike the real metal; the moments lower that metal by about 40 meV per Y atom), orthorhombic S₈ and solid Br₂.", "The Y₂S₃ in the mixture lies 10 meV per atom below a measured form, which is in space group P2_1/m (COD 4030479).", "Another structure of this formula, one built by analogy with a form of TbSBr, in space group P2_1/c, lies 2 meV per atom above the crystal, which counts as a tie, and its volume is about 11% smaller.", "No moments survive from a start with parallel spins.", "The band gap is direct, at Γ."]}, "run_times": {"relaxation_and_ground_state": ["The learned potential PET-MAD, first guess at the structure, which DFT may not use (6 atoms): 15 s on 4 vCPUs (AMD EPYC).", "r²SCAN+rVV10 single point, 2 runs (6 atoms, 48 k-points, spin-polarised): 8 to 9 s each on 4 vCPUs (AMD EPYC).", "r²SCAN+rVV10 relaxation, 3 runs (6 atoms): from 8 s (36 k-points, 5 steps) to 12 s (24 k-points, 7 steps) on 4 vCPUs (AMD EPYC), summing to 31 s.", "r²SCAN+rVV10 relaxation (6 atoms, 210 k-points, 2 steps): 6 s on 16 vCPUs (AMD EPYC).", "r²SCAN+rVV10 single point with band energies, 2 runs (6 atoms, 48 k-points): 4 s (bands at 4 k-points) and 7 s (bands at 84 k-points) on 4 vCPUs (AMD EPYC).", "Together these used 6.5 vCPU-minutes."]}}